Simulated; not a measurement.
{"step": "RuCl(CO)3* → RuCl(CO)2* + CO*", "face": "RuAl(100)", "about": "Part of a network of reactions for the thermal atomic layer deposition of RuAl on itself. The slab was cut from the crystal at rev-vdW-DF2's lattice (a = 2.993 Å), and is 8.8 Å thick, with its lowest 57% of atoms held and Al outermost. In rev-vdW-DF2 it had the lowest surface energy of 8 endings of 5 low-index faces that aren't polar, each in its smallest cell, at chemical potentials midway between those of the film's equilibria with its two neighbouring solids. In rev-vdW-DF2's tests of this slab with Cl, CO and an adatom, a finer k-mesh than the energies' moved an energy of adsorption by up to 0.02 eV (0.9%), a wider cell (where the site was the same) by 0.02 eV (0.9%), and more held layers by 0.02 eV (1.2%), where the percentages are of those energies' mean size.", "method": "Plane-wave PAW DFT in our DFT code. rev-vdW-DF2 made the structures and vibrations, from starts that learned potentials proposed, and r²SCAN+rVV10, optB88-vdW and RPBE are single points on those structures. optB88-vdW is close kin to rev-vdW-DF2, so their agreement shows little, and RPBE has no dispersion, so it binds large fragments too weakly. A star marks what is adsorbed. Each fragment is alone in its cell on a clean face, where a film that grows is crowded and rough. Energies are electronic, with no zero-point energy unless they say so. The slab is Al48Ru36, with its lowest 48 atoms held, in a cell of 1.07 nm² by 27.5 Å, with a dipole correction. Its k-mesh is 2×2 shifted for structures and 3×3 for energies, which are extrapolated from a Gaussian smearing of 0.2 eV. Each energy had a search for lower electronic states. rev-vdW-DF2's also tested for a magnet, and the other methods have spin only where it found one. Wavenumbers are with the slab held still, so by the reduced mass the stretch of a bond to one of its atoms is too low, by up to about half where that atom is much the lighter. Reactants and products are each at their lowest found, and apart, from runs that aren't among those timed here. Atoms count as bonded within 1.22 times the sum of their covalent radii plus 0.1 Å, and hollows of different stacking aren't told apart.", "search": "The learned potential PET-MAD began 18 scans and 40 guesses with the bonds half made, and refined the lowest, which it also tried at 24 other places. Another learned potential climbed from 32 copies of the lowest tops. DFT tried 4 of the lowest paths, and a lower one may exist. Moves between sites and conformers are taken to be faster than the step. One calculator jumped between all these structures, which is the likely cause of any warning on its trajectory's energy.", "known_errors": ["Against 15 barriers of small molecules on Ru, Rh, Ir and NiAl, derived from measurements (three are those of functionals that match molecular beams, one of them RPBE), the mean absolute error was 0.41 eV (46% of the mean size) in rev-vdW-DF2, 0.50 (55%) in r²SCAN+rVV10, 0.35 (39%) in optB88-vdW and 0.16 (18%) in RPBE. On average rev-vdW-DF2 put the 7 from the gas 0.56 eV (77%) too low, the 5 splittings on the surface 0.29 eV (31%) too low and the 3 recombinations 0.28 eV (22%) too high. In rev-vdW-DF2, 29 differences between them of over 0.2 eV (0.87 on average) were 58% off, and 86% had the right sign. So rev-vdW-DF2 missed our pass mark (0.2 eV and 25%, with differences under 50% off and 85% right in sign). RPBE met it. Trends between faces are barely tested. No measured case had a halogen, a precursor or a large ligand, or was on Mo or a silicide.", "In all 26 whole reactions that were checked against tabulated enthalpies (of metal halides, carbonyls and RuO₄), all four methods put the way from the gaseous precursor to the film too far uphill, by a mean 1.6 to 1.9 eV a molecule (47% to 57% of the mean size). Their spread doesn't show this error, and how it's shared among the steps is unknown.", "A random 162 steps were searched again on PET-MAD alone, about three times as hard and from another seed. In rev-vdW-DF2 its top was over 0.1 eV lower (about 14% of a typical barrier) in 24, and that much higher in 11. Only 10 of the lower ones were converged saddles that lead to the products, and those were at most 0.5 eV lower.", "As a test of the program alone, VASP made r²SCAN+rVV10 single points on the same structures for 1099 steps of smaller fragments without spin. Its barriers differed from our DFT code's by a mean 0.004 eV (0.6% of their mean size), and by at most 0.03."], "outcome": "The top is a saddle that was converged on DFT's forces, with a negative curvature along its mode. DFT relaxations from its two sides gave the structures before and after it. Those could stop at 0.05 eV/Å, so either may be a shelf and no true minimum.", "top_above_the_reactants_eV": {"rev-vdW-DF2": 0.54, "r²SCAN+rVV10": 0.59, "optB88-vdW": 0.53, "RPBE": 0.42, "range": "0.17 eV, 33% of their mean size (0.06 eV without RPBE)"}, "reaction_energy_eV": {"rev-vdW-DF2": 0.01, "r²SCAN+rVV10": 0.2, "optB88-vdW": -0.11, "RPBE": -0.45, "range": "0.65 eV, 338% of their mean size (0.31 eV without RPBE)", "signs": "differ"}, "rates": {"about": "By transition-state theory, at kT/h over the highest in free energy of the top and the two sides, with no tunnelling, diffusion or count of equivalent paths. Where two fragments meet, a constant is per site, and is to be multiplied by both coverages. The adsorbate's atoms vibrate harmonically on a rigid slab, with imaginary modes and those under 50 cm⁻¹ raised to that, which understates the entropy of what is loosely bound.", "°C": [200, 300, 400], "forward": {"rev-vdW-DF2_zero_point_change_to_the_top_eV": -0.01, "rev-vdW-DF2_prefactor_over_the_top_at_300_°C_per_s": "6.7e+12", "log10_rate_constant_per_s": {"rev-vdW-DF2": [7.2, 8.2, 8.9], "r²SCAN+rVV10": [6.7, 7.8, 8.5], "optB88-vdW": [7.2, 8.2, 8.9], "RPBE": [8.4, 9.2, 9.8], "range": [1.7, 1.4, 1.3], "range_without_RPBE": [0.5, 0.4, 0.4]}}, "backward": {"rev-vdW-DF2_zero_point_change_to_the_top_eV": 0.0, "rev-vdW-DF2_prefactor_over_the_top_at_300_°C_per_s": "1.2e+11", "log10_rate_constant_per_s": {"rev-vdW-DF2": [5.5, 6.4, 7.1], "r²SCAN+rVV10": [7.0, 7.7, 8.1], "optB88-vdW": [4.3, 5.4, 6.3], "RPBE": [1.8, 3.3, 4.5], "range": [5.2, 4.4, 3.6], "range_without_RPBE": [2.7, 2.3, 1.8]}}}, "in_rev-vdW-DF2": {"apart": {"RuCl(CO)3*": "Ru to 3 Al and 1 Ru; C to 4 Al and 1 Ru; O to 2 Al; Cl to 1 Al", "RuCl(CO)2*": "Ru to 4 Al and 1 Ru; Cl to 1 Al", "CO*": "C to 1 Al"}, "along_the_path": {"before": {"eV_against_the_top_on_the_structures_mesh": -0.54, "parting_Ru1–C2_Å": 2.1, "bonded": "Ru to 4 Al and 1 Ru; C to 3 Al and 1 Ru; O to 1 Al; Cl to 1 Al"}, "top": {"eV_against_the_top_on_the_structures_mesh": 0.0, "parting_Ru1–C2_Å": 3.02, "bonded": "Ru to 4 Al and 1 Ru; C to 2 Al and 1 Ru; O to 1 Al; Cl to 1 Al"}, "after": {"eV_against_the_top_on_the_structures_mesh": -0.06, "parting_Ru1–C2_Å": 3.46, "bonded": "Ru to 4 Al and 1 Ru; C to 2 Al and 1 Ru; Cl to 1 Al"}}, "at_the_top": {"bonds_to_the_slab_Å": {"Ru1–Al(s)": [2.47, 2.6, 2.65, 2.79], "Ru1–Ru(s)": [3.03], "C2–Ru(s)": [1.89], "C2–Al(s)": [2.18, 2.22], "O3–Al(s)": [2.03], "Cl8–Al(s)": [2.26]}, "own_bonds_Å": {"C2–O3": 1.25, "Ru1–C4": 1.91, "C4–O5": 1.16, "Ru1–C6": 1.9, "C6–O7": 1.17, "Ru1–Cl8": 2.66}, "bader_charge_e": -3.27, "bader_charges_e": {"Ru1": -0.64, "C2": 0.08, "O3": -1.24, "C4": 0.81, "O5": -1.12, "C6": 0.76, "O7": -1.15, "Cl8": -0.76}, "work_function_eV": {"clean": 3.36, "with_it": 5.06}, "d_band_centre_of_the_bonded_atoms_when_clean_eV": -1.24, "largest_move_of_a_slab_atom_Å": 0.28, "wavenumbers_cm-1": "36 48 60 67 78 81 120 153 157 171 237 252 330 356 388 419 463 471 485 504 516 1419 1889 1937", "structure_Å": "Ru1 0.00 0.00 1.74; C2 2.25 -1.79 0.81; O3 2.62 -2.56 1.74; C4 1.50 0.06 2.91; O5 2.35 0.06 3.70; C6 -1.30 -1.04 2.65; O7 -2.01 -1.76 3.22; Cl8 -0.65 2.49 2.41; Ru(s) -0.03 0.20 -1.29; Al(s) -0.49 2.26 0.17; Al(s) 1.96 0.73 0.20; Al(s) -2.08 -0.21 0.11; Al(s) 0.13 -1.89 0.16; Ru(s) 2.41 -1.49 -1.04; Al(s) 2.93 -3.75 0.12"}}, "doubts": ["Some of these results are doubtful; see the notes after them."], "notes_on_the_results": {"doubts": ["On a rigid slab the saddle has no imaginary mode, so its lowest one is left out of the rates."]}, "run_times": ["a search for a fragment's poses with the learned potential PET-MAD (92 atoms): 879 s on 16 vCPUs (Intel Xeon).", "a search for a step's saddles with the learned potential PET-MAD (92 atoms): 847 s on 16 vCPUs (Intel Xeon).", "rev-vdW-DF2 search for a saddle and its ends in our DFT code, with the learned potential PET-MAD choosing the steps, 2 runs (92 atoms): 363 to 1,000 s each on 16 vCPUs (AMD EPYC).", "rev-vdW-DF2 relaxation of a slab in our DFT code (84 atoms): 28 s on 16 vCPUs (AMD EPYC).", "rev-vdW-DF2 single point on a slab in our DFT code, with a search for lower electronic states, 3 runs (84 to 92 atoms): 16 to 244 s each on 16 vCPUs (AMD EPYC).", "r²SCAN+rVV10 single point on a slab in our DFT code, with a search for lower electronic states, 2 runs (84 to 92 atoms): 105 to 127 s each on 16 vCPUs (AMD EPYC).", "optB88-vdW single point on a slab in our DFT code, with a search for lower electronic states, 2 runs (84 to 92 atoms): 30 to 45 s each on 16 vCPUs (AMD EPYC).", "RPBE single point on a slab in our DFT code, with a search for lower electronic states, 2 runs (84 to 92 atoms): 25 to 95 s each on 16 vCPUs (AMD EPYC, Intel Xeon).", "searches for saddles and their ends with a learned potential, and not DFT (92 atoms): 46 s on one shared H100.", "rev-vdW-DF2 force constants of an adsorbate by finite differences in our DFT code, 2 runs (92 atoms): 337 to 358 s each on 16 vCPUs (AMD EPYC)."]}